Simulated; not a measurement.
{"formula": "BaCa2VF8", "space_group": "P2/m", "property": "relaxed structure and formation energy", "method": {"name": "r²SCAN+U (U = 1 eV on V)", "program": "dft", "known_error": "On oxides and halides with a U in our tests, it missed measured formation enthalpies by 0.03 eV per atom and volumes by 1% on average. Its competing phases and elements may have used any of our builds. Put on one zero, their energies agreed within 0.13 meV per atom in nine of ten, but about one magnetic run in fifty ended in another state."}, "notes": ["The hull is built from a list of measured and predicted phases of these elements, in the same method. Most of those were relaxed by a learned potential and then loosely by DFT, which in a few left the potential's cell as it was.", "The energies of the metals with a U, and of O₂, F₂ and Cl₂, each have a shift that is fitted to measured formation enthalpies.", "In our tests on fluorides of Cr and Co, the method favoured the metal's higher valence by about 0.2 eV per metal atom, which bears on the energy above the hull.", "A label such as F1 counts that element's sites, in the structure's order.", "The formation energy is relative to bcc Ba, fcc Ca, V's fitted energy and F₂'s fitted energy.", "Our list of phases has no other structure of this formula, so none was compared.", "In our tests on five chlorides and bromides, the gap in r²SCAN with a U was up to 1.5 eV too narrow. We have tested no fluoride, whose gap may be several eV too narrow.", "r²SCAN+U can choose the wrong magnetic order, or give one to a crystal that really has none."], "caution": "Some of these results are doubtful; see the notes after them.", "structure": {"cell": {"a": 4.169, "b": 7.606, "c": 5.529, "beta": 94.06}, "sites": [["Ba", "1a", 0, 0, 0], ["Ca", "2l", 0.5, 0.269, 0.5], ["V", "1b", 0, 0.5, 0], ["F", "2m", 0.5118, 0, 0.2765], ["F", "2n", 0.4245, 0.5, 0.2393], ["F", "4o", 0.0496, 0.2866, 0.745]], "relaxed_in": "r²SCAN+U (U = 1 eV on V)", "before_relaxation": {"source": "a calculated one from the Alexandria database", "space_group": "P2/m", "cell": {"a": 4.345, "b": 7.666, "c": 5.581, "beta": 91.53}, "sites": [["Ba", "1a", 0, 0, 0], ["Ca", "2l", 0.5, 0.2685, 0.5], ["V", "1b", 0, 0.5, 0], ["F", "2m", 0.4874, 0, 0.2729], ["F", "2n", 0.3981, 0.5, 0.246], ["F", "4o", 0.0765, 0.2864, 0.7488]]}}, "values": {"formation_energy_eV_per_atom": -3.832, "energy_above_hull_meV_per_atom": 100, "band_gap_eV": 2.62, "gap_is_direct": false, "least_direct_gap_eV": 2.64, "density_g_per_cm3": 3.99, "volume_Å3_per_atom": 14.57, "magnetic_order": "ferromagnetic", "kind_of_order_is_decided_in_this_method": false, "net_moment_μB_per_formula_unit": 3.0, "dimensions_of_bonding": 3, "is_polar": false, "nearest_neighbours_Å": {"V–F": 2.13, "Ca–F": 2.28, "Ba–F": 2.54}, "neighbours": {"Ba": "8 F (2 at 2.54, 4 at 2.61 and 2 at 2.63 Å) [BaF₈ cube]", "Ca": "8 F at 2.28 to 2.58 Å [CaF₈ cube]", "V": "8 F (2 at 2.13, 4 at 2.17 and 2 at 2.82 Å)", "F1": "2 Ca at 2.39 Å and 2 Ba at 2.54 and 2.63 Å", "F2": "2 V at 2.13 and 2.82 Å and 2 Ca at 2.28 Å", "F3": "1 V at 2.17 Å, 2 Ca at 2.40 and 2.58 Å and 1 Ba at 2.61 Å"}, "shortest_distances_of_other_pairs_Å": {"Ca–Ca": 3.51, "Ca–V": 3.78, "Ba–V": 3.8, "Ba–Ca": 3.92}, "lowest_mixture_of_other_formulas": [{"formula": "CaF2", "space_group": "Fm-3m", "share_of_atoms": 0.5, "formation_energy_eV_per_atom": -4.259, "structure_is_from": "the Materials Project"}, {"formula": "BaVF4", "space_group": "Cmc2_1", "share_of_atoms": 0.5, "formation_energy_eV_per_atom": -3.607, "structure_is_by_analogy": true}], "energy_above_that_mixture_meV_per_atom": 100}, "notes_on_the_results": {"notes": ["DFT reaches this structure both by itself and after a learned potential has taken the relaxation's first steps. No distortion of lower symmetry was looked for, except any that an order of spins or orbitals brings, so the crystal may be unstable against one.", "The lowest orders that were compared lie within 1 meV per magnetic atom of each other, so in this method the crystal would order only below about 10 K, if at all, unless other pairs of spins couple more strongly.", "Through its 8 F, Ba shares edges with 2 Ba, 8 Ca and 2 V. Through its 8 F, Ca shares edges with 4 Ba, 4 Ca and 4 V. Through its 8 F, V shares edges with 2 Ba, 8 Ca and 2 V.", "The magnetic order is undecided, since the lowest states are too close to rank with confidence.", "The gap depends on the order: in r²SCAN+U and on the same k-points, another state, with opposed spins and no net moment, has a gap that is 0.06 eV wider.", "Occupations of the d shells' natural orbitals, out of 1 for each spin, with U = 1 eV on V: V, majority 1.00 × 2, 0.98, 0.10 × 2 and minority 0.09, 0.08, 0.03 × 3.", "The band gap is indirect, from the zone-boundary point k = (0, 0.5, 0.5) to Γ. Both edges of the gap belong to the majority spin. The least direct gap within one spin lies at Γ. Here k is in the reciprocal axes of the conventional cell."]}, "run_times": {"relaxation_and_ground_state": ["The learned potential PET-OMat, first guess at the structure, which DFT may not use (12 atoms): 9 s on 4 vCPUs (AMD EPYC).", "r²SCAN+U single point, 12 runs: from 5 s (12 atoms, 48 k-points, light settings) to 18 s (24 atoms, 24 k-points, spin-polarised, light settings) on 4 vCPUs (AMD EPYC), summing to 2.3 min.", "r²SCAN+U single point, 4 runs (spin-polarised): from 5 s (24 atoms, 36 k-points, light settings) to 22 s (24 atoms, 108 k-points) on 16 vCPUs (AMD EPYC), summing to 50 s.", "r²SCAN+U relaxation, 3 runs (12 atoms, spin-polarised): from 8 s (48 k-points, 2 steps) to 17 s (54 k-points, 11 steps) on 16 vCPUs (AMD EPYC), summing to 39 s.", "r²SCAN+U single point with band energies, 2 runs (12 atoms, 216 k-points, spin-polarised): 13 s (bands at 23 k-points) and 22 s (bands at 126 k-points) on 16 vCPUs (AMD EPYC).", "Together these used 43 vCPU-minutes."]}}